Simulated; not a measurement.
{"film": "amorphous In–Ga–Zn oxide (In:Ga:Zn = 4:2:3)", "defect": "an oxygen vacancy", "method": "Plane-wave PAW DFT in VASP 6.6.1, with the potentials In_d, Ga_d_GW, Zn, O and H, at 450 eV, in a periodic amorphous cell of about 72 metal atoms, made self-consistent at the one k-point (¼, ¼, ¼). Each run begins with a rough one in PBEsol, which in a charged cell gives a BRMIX warning, as it starts from neutral atoms. Every run is a single point at a structure that r²SCAN relaxed in our DFT code, in a cell that a learned potential had quenched. A defect's structure is a minimum from a search about one site. It needn't be the lowest there, nor its charge the stable one. The cell has one defect for about 100 O, and a uniform background cancels any charge. Its O are matched to the perfect film's by the least movement, which also names any vacant site, and a distance from the defect is from the nearest of that site and its H. r²SCAN and LAK are meta-GGAs, and HSE06 is a screened hybrid. A quadrupole coupling, as NMR sees it, is C_Q = eQV_zz/h, where V_zz is the largest principal value in size of the electric field gradient at the nucleus, with the atoms at rest and no spin. η is that tensor's asymmetry, from 0 to 1, and near 1 the sign of C_Q means little. Q is 2.85783 for ²H, −25.58 for ¹⁷O, 772 for ¹¹⁵In, 107 for ⁷¹Ga and 122 for ⁶⁷Zn, in mb (Pyykkö, Mol. Phys. 116, 1328, 2018), the last good to 8%. The cores are frozen, so their polarisation is left out. The atoms described are any H, any hydroxyl's O, the nearest metal to any H on metal and, where electrons are trapped, the nearby metal or pair of metals whose spheres gain most s electrons in r²SCAN. Beside an H, those must also match the metals that hold the electrons in our DFT code. If that leaves no O or no metal, the most changed one is added, which is that within 4 Å whose 1s level the defect moves most, up or down. In, Ga and Zn count as bonded to O within 2.65, 2.35 and 2.5 Å, and to H within 2.45, 2.2 and 2.25, and H to O within 1.3.", "film's_making": "The film is modelled by 6 cubic, periodic and stoichiometric cells of 168 atoms, with no surface and no hydrogen of their own. A learned potential cooled each from a melt, at 10 K/ps from 1,900 to 700 K, at no pressure. 2 more of this film's cells were dropped for beginning to crystallise. r²SCAN relaxed the cells to zero pressure, though a cube keeps a shear stress of about 1 GPa, and aged them: it put a vacancy (neutral, and +2) or a proton at each O, or a hydride beside each metal atom, relaxed, undid that and relaxed again, and kept any form that was over 0.04 eV lower with no O–O or metal–metal bond. A wider search can still find lower ones. A sputtered or ALD film isn't made so, and its structure may differ.", "known_errors": "Against PySCF's r²SCAN with all electrons in 11 small molecules, the gradients at In, Ga and Zn were on average 10 to 12% too small with the usual potentials, and 2 to 4% with semicore ones, which free the next s and p shells. With either they were about 4% too small at O, and 3% too large at H. In four cells of amorphous InGaZnO₄, semicore potentials raised In's by 10%, Ga's by 9% and Zn's by 4%. No value here is corrected for that. In five defects' cells with the usual potentials, a cutoff of 600 eV or four k-points moved an element's in r²SCAN by under 1% on average. No larger cell was tried, and no second code has repeated a film.", "lab_check": "Against seven measured couplings of Zn, Ga and O in crystalline oxides and hydroxides, r²SCAN's median miss was 20%, which misses our bar of 15%, LAK's 20% and HSE06's 18%. r²SCAN's were 20 to 26% too small at three Ga, 43% at the one Zn, and up to 17% too large at three O. With semicore potentials, which we tried afterwards, its median miss was 18%. We found none at In or H, or in a film.", "series": "Quadrupole couplings: oxygen vacancies in amorphous In–Ga–Zn oxide (In:Ga:Zn = 4:2:3)", "cell": {"name": "cell 3, site 147", "atoms_with_no_defect": "In32 Ga16 Zn24 O96", "side_Å": 13.0, "film's_density_g/cm³": 6.04}, "charge": "0", "metals_about_the_vacant_site_in_the_perfect_film": "InGaZn", "atoms_within_4_Å_of_the_defect_or_described_below,_by_their_numbers_in_this_cell,_xyz_in_Å": "the vacant site: 0.00 0.00 0.00; Ga 41: -1.36 -0.84 -0.22; Zn 68: -0.61 1.36 0.78; In 23: 1.94 -0.05 -1.27; O 119: 2.38 0.87 0.56; O 122: -2.02 -0.61 -2.00; O 134: -0.05 1.23 2.64; In 4: 1.56 -0.04 2.53; O 142: -1.17 -2.72 -0.53; O 130: 0.26 3.00 0.29; Zn 64: -1.10 0.92 -2.77; O 83: 0.86 0.55 -2.96; O 152: -3.08 -0.53 0.51; O 154: 2.14 -2.11 -1.21; O 133: -2.28 2.28 1.63; O 126: 0.42 -1.57 3.33; O 163: 2.93 -1.46 1.95; O 132: -1.45 2.73 -2.47; In 9: 2.28 3.18 0.62; Zn 48: -3.68 1.26 0.89", "about_this_form": ["In r²SCAN this form's highest filled level lies 0.3 to 0.7 eV under the conduction edge. "], "nuclei": [{"nucleus": "¹⁷O of atom 119", "is": "the most changed O within 4 Å", "neighbours_(and_how_many_O_each_metal_has)": "Zn at 2.00 Å (5 O), In at 2.10 Å (4 O), In at 2.30 Å (5 O), In at 2.31 Å (5 O)", "from_the_defect_Å": 2.6, "in_the_perfect_film": "Zn at 1.95 Å (5 O), In at 2.14 Å (5 O), In at 2.26 Å (5 O), In at 2.28 Å (5 O)", "moved_from_there_Å": 0.14, "in_the_perfect_film_in_r²SCAN": {"C_Q_MHz": -2.16, "η": 0.68}, "C_Q_MHz": {"r²SCAN": -3.29, "LAK": -3.16, "HSE06": -3.46}, "η": {"r²SCAN": 0.33, "LAK": 0.33, "HSE06": 0.28}}, {"nucleus": "⁷¹Ga of atom 41", "is": "a metal with a share of the trapped electrons", "neighbours": "O at 1.89, 1.92 and 1.92 Å; nearest metal Zn at 2.53 Å", "from_the_defect_Å": 1.62, "in_the_perfect_film": "O at 1.82, 1.83, 1.84 and 1.88 Å; nearest metal In at 3.04 Å", "moved_from_there_Å": 0.25, "s_electrons_gained_in_r²SCAN": 0.1, "in_the_perfect_film_in_r²SCAN": {"C_Q_MHz": 14.3, "η": 0.2}, "C_Q_MHz": {"r²SCAN": -16.9, "LAK": -18.1, "HSE06": -17.9}, "η": {"r²SCAN": 0.75, "LAK": 0.7, "HSE06": 0.73}}, {"nucleus": "⁶⁷Zn of atom 68", "is": "a metal with a share of the trapped electrons", "neighbours": "O at 1.93, 1.95 and 2.08 Å; nearest metal Ga at 2.53 Å", "from_the_defect_Å": 1.68, "in_the_perfect_film": "O at 1.91, 1.95, 1.97 and 2.00 Å; nearest metal Zn at 3.05 Å", "moved_from_there_Å": 0.31, "s_electrons_gained_in_r²SCAN": 0.05, "in_the_perfect_film_in_r²SCAN": {"C_Q_MHz": 18.1, "η": 0.06}, "C_Q_MHz": {"r²SCAN": 16.2, "LAK": 16.9, "HSE06": 17.1}, "η": {"r²SCAN": 0.24, "LAK": 0.28, "HSE06": 0.3}}], "other_atoms_within_4_Å": {"columns": "the atom (and its neighbours), its distance from the defect in Å, C_Q in MHz in the perfect film in r²SCAN, the same here in r²SCAN, LAK and HSE06, and η here in r²SCAN", "rows": ["In 23 (4 O, was 5 O) 2.32 -101 211 210 226 0.50", "O 122 (InGaZn2) 2.91 -1.30 1.29 1.22 1.29 0.80", "O 134 (In2Zn2) 2.91 -2.54 3.13 2.92 3.29 0.65", "In 4 (5 O) 2.97 321 -294 -293 -311 0.95", "O 142 (InGa2) 3.01 4.97 5.29 4.97 5.49 0.78", "O 130 (In2Zn) 3.03 4.84 5.16 4.78 5.39 0.32", "Zn 64 (4 O) 3.12 26.1 25.2 25.6 25.9 0.92", "O 83 (In2Zn2) 3.13 -2.08 -2.91 -2.70 -3.12 0.54", "O 152 (GaZn3, was GaZn2) 3.17 -4.66 3.02 -2.86 3.23 0.98", "O 154 (In2Zn) 3.24 5.54 5.62 5.16 5.89 0.38", "O 133 (InZn3) 3.61 2.40 2.49 2.38 2.59 0.78", "O 126 (In3) 3.71 4.18 4.15 3.66 4.52 0.36", "O 163 (In3Zn) 3.81 4.30 4.17 3.94 4.38 0.14", "O 132 (InZn2) 3.96 -3.50 -3.24 -2.99 -3.44 0.87", "In 9 (5 O) 3.96 -207 -228 -226 -243 0.34", "Zn 48 (4 O) 3.99 15.6 15.7 15.9 16.2 0.65"]}, "run_times": ["r²SCAN ground state, with core levels and field gradients, in VASP, 2 runs (167 to 168 atoms): 641 to 706 s each on 16 vCPUs (AMD EPYC).", "LAK ground state, with core levels and field gradients, in VASP (167 atoms): 799 s on 16 vCPUs (Intel Xeon).", "HSE06 ground state, with core levels and field gradients, in VASP (167 atoms): 3,654 s on 16 vCPUs (AMD EPYC)."]}